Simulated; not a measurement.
{"formula": "BaCa2ZnS4", "space_group": "Cmcm", "property": "spin–orbit splittings at the band edges", "method": {"name": "r²SCAN with spin–orbit coupling", "program": "dft", "known_error": "In our tests on 11 semiconductors with no atom heavier than tellurium, r²SCAN's split-off energies were typically 5% under the measured ones (in Carrier and Wei, arXiv:cond-mat/0403409), while its gaps are usually too narrow, and its spin splittings have had only one test against measurement (Sakano et al., arXiv:1205.3005)."}, "notes": ["The bands, and so the gap, were made self-consistent with spin–orbit coupling, with no atom moved.", "The crystal has an inversion, which with time reversal keeps every level twofold, so no band's spins are split.", "Coordinates of k are in the reciprocal axes of the conventional cell.", "The remaining notes are on the crystal's structure and ground state.", "The gap in r²SCAN is typically 20 to 30% too narrow, by our tests."], "values": {"r²SCAN_gap_without_the_coupling_eV": 2.48, "r²SCAN_gap_with_the_coupling_eV": 2.46, "valence_top_at": "Γ", "conduction_bottom_at": "zone-boundary point k = (0, 1, 0)", "valence_spin_splitting_meV": 0, "valence_spin_splitting_coefficient_α_eV_Å": 0, "conduction_spin_splitting_meV": 0, "conduction_spin_splitting_coefficient_α_eV_Å": 0}, "structure": {"cell": {"a": 4.047, "b": 13.739, "c": 13.954}, "sites": [["Ba", "4c", 0, 0.1118, 0.25], ["Ca", "8f", 0, 0.3702, 0.0508], ["Zn", "4c", 0, 0.8383, 0.25], ["S", "4a", 0, 0, 0], ["S", "4c", 0, 0.4323, 0.25], ["S", "8f", 0, 0.2634, 0.6191]], "relaxed_in": "r²SCAN", "starting_structure": "a calculated one from the Alexandria database"}, "ground_state": {"method": "r²SCAN", "program": "dft", "energy_above_hull_meV_per_atom": 27, "magnetic_order": "none"}, "notes_on_the_results": {"notes": ["Without the coupling, neither edge is a threefold level that lies clear of the other bands, so no split-off energy is given."]}, "run_times": {"this_property": ["r²SCAN+SOC single point with band energies (16 atoms, 24 k-points, with a search for the band edges over many further k-points): 24 s on 16 vCPUs (AMD EPYC)."]}}